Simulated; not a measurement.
{"material": "Au(001) on RuO₂(101) (rutile structure)", "family": "metal films on metallic oxides", "design": {"metal": "Au(001)", "substrate": "RuO2(101)"}, "interface": "Au(001) on RuO₂(101) (rutile structure)", "metal_structure": "fcc", "model": "A clean film on a clean face, at 0 K. It is strained to a common cell with at least six of its atoms to a layer, and never to a smaller one or a multiple of that, even where the two lattices match, so it usually meets the face at many different sites. The work of adhesion is the work to part them, or twice the metal's surface energy if that is less. The contact angle follows from it by the Young–Dupré equation.", "method": "r²SCAN+rVV10 with PAW at 450 eV, in the DFT code. The learned potential PET-MAD searched for the face's reconstruction and the film's placing, and DFT relaxed the lowest that it found, with the ceramic's lower half held and the film's outer layers rigid. There is no dipole correction. Each material's crystal and surface energy, and an insulator's band edges, were calculated once beforehand, and aren't among this design's timed runs.", "check_against_measurements": {"summary": "No measurement of wetting was found for these crystals, so the values are unchecked. On insulating oxides and halides, the same method's changes were 0.73 J/m² off, against 0.84 for predicting none.", "properties": {}}, "known_limit": "There is no Hubbard U, and no spin unless the metal is a magnet, so the oxide's metal ions at the cut face may be poorly described.", "work_of_adhesion_J_per_m2": 1.25, "work_to_part_J_per_m2": 1.25, "work_to_part_before_sides_relax_J_per_m2": 1.53, "work_to_part_by_PET_MAD_J_per_m2": 0.67, "given_back_as_sides_relax_J_per_m2": {"film": 0.14, "ceramic": 0.14}, "contact_angle_degrees": 96, "metal_surface_energy_J_per_m2": 1.39, "ceramic_surface_energy_mean_of_both_faces_J_per_m2": 1.82, "first_layer_above_highest_ceramic_atom_angstrom": 1.94, "first_layer_to_nearest_ceramic_atom": {"Au–O": {"least_angstrom": 2.25, "mean_angstrom": 2.42, "film_atoms": 6, "film_atoms_near_the_least": 4, "near_means_within_angstrom": 0.35}, "Au–Ru": {"least_angstrom": 2.8, "mean_angstrom": 3.04, "film_atoms": 6, "film_atoms_near_the_least": 4, "near_means_within_angstrom": 0.35}}, "in_the_top_angstrom_of_a_cell_of_the_bare_face": "2 O and 2 Ru", "area_angstrom2": 48.6, "film_principal_strains": [0.0271, -0.0619], "angle_as_laid_between_film_shortest_in_plane_bond_and_face_shortest_repeat_degrees": 0.0, "k_mesh": [5, 3, 1], "crystals": ["RuO₂ is indexed in P42/mnm, with a = 4.467 Å, c = 3.104 Å, as DFT relaxed it. It started from the Crystallography Open Database's entry 9007541, which PET-MAD relaxed first."], "structure_relaxed_by_PET_MAD": {"cell_angstrom": [[-5.439, 0.0, 0.0], [0.0, -8.934, 0.0], [0.0, 0.0, 28.392]], "elements": ["O", "O", "O", "O", "Ru", "Ru", "Ru", "Ru", "O", "O", "O", "O", "O", "O", "O", "O", "Ru", "Ru", "Ru", "Ru", "O", "O", "O", "O", "O", "O", "O", "O", "Ru", "Ru", "Ru", "Ru", "O", "O", "O", "O", "O", "O", "O", "O", "Ru", "Ru", "Ru", "Ru", "O", "O", "O", "O", "Au", "Au", "Au", "Au", "Au", "Au", "Au", "Au", "Au", "Au", "Au", "Au", "Au", "Au", "Au", "Au", "Au", "Au", "Au", "Au", "Au", "Au", "Au", "Au"], "positions_angstrom": [[-4.715, -1.296, 5.501], [-4.715, -5.763, 5.501], [-1.996, -0.942, 5.5], [-1.996, -5.409, 5.5], [-3.49, -4.586, 6.234], [-3.49, -0.119, 6.234], [-0.77, -2.117, 6.234], [-0.77, -6.584, 6.234], [-2.409, -3.133, 6.985], [-2.409, -7.6, 6.985], [-5.129, -3.57, 6.985], [-5.129, -8.037, 6.985], [-0.999, -1.361, 7.987], [-0.999, -5.828, 7.987], [-3.719, -0.874, 7.987], [-3.719, -5.341, 7.987], [-5.311, -4.45, 8.744], [-5.311, -8.917, 8.744], [-2.591, -2.252, 8.743], [-2.591, -6.719, 8.743], [-4.193, -3.103, 9.532], [-4.193, -7.57, 9.532], [-1.473, -3.598, 9.532], [-1.473, -8.065, 9.532], [-2.761, -1.386, 10.523], [-2.758, -5.85, 10.526], [-0.04, -0.853, 10.525], [-0.042, -5.316, 10.523], [-1.645, -4.473, 11.324], [-1.648, -0.008, 11.307], [-4.364, -2.228, 11.324], [-4.366, -6.692, 11.309], [-0.528, -3.078, 12.079], [-0.546, -7.536, 12.059], [-3.247, -3.622, 12.079], [-3.266, -8.098, 12.059], [-4.536, -1.386, 13.102], [-4.531, -5.834, 13.074], [-1.815, -0.868, 13.071], [-1.818, -5.316, 13.103], [-3.468, -4.43, 13.871], [-3.424, -8.908, 13.844], [-0.749, -2.27, 13.87], [-0.701, -6.729, 13.844], [-2.301, -3.076, 14.584], [-2.248, -7.578, 14.524], [-5.021, -3.618, 14.582], [-4.968, -8.056, 14.523], [-5.262, -7.789, 16.758], [-5.37, -5.116, 16.206], [-5.354, -10.611, 16.511], [-7.981, -7.839, 16.754], [-8.071, -5.014, 16.517], [-8.094, -10.519, 16.211], [-6.573, -9.355, 18.77], [-6.551, -6.215, 18.704], [-6.698, -3.328, 18.516], [-3.836, -9.408, 18.705], [-3.847, -6.278, 18.77], [-3.978, -3.367, 18.527], [-5.188, -7.816, 20.842], [-5.188, -4.838, 20.842], [-5.188, -10.794, 20.842], [-7.908, -7.816, 20.842], [-7.908, -4.838, 20.842], [-7.908, -10.794, 20.842], [-6.548, -9.305, 22.892], [-6.548, -6.327, 22.892], [-6.548, -3.349, 22.892], [-3.828, -9.305, 22.892], [-3.828, -6.327, 22.892], [-3.828, -3.349, 22.892]]}, "structure_relaxed_by_DFT": {"cell_angstrom": [[-5.439, 0.0, 0.0], [0.0, -8.934, 0.0], [0.0, 0.0, 28.392]], "elements": ["O", "O", "O", "O", "Ru", "Ru", "Ru", "Ru", "O", "O", "O", "O", "O", "O", "O", "O", "Ru", "Ru", "Ru", "Ru", "O", "O", "O", "O", "O", "O", "O", "O", "Ru", "Ru", "Ru", "Ru", "O", "O", "O", "O", "O", "O", "O", "O", "Ru", "Ru", "Ru", "Ru", "O", "O", "O", "O", "Au", "Au", "Au", "Au", "Au", "Au", "Au", "Au", "Au", "Au", "Au", "Au", "Au", "Au", "Au", "Au", "Au", "Au", "Au", "Au", "Au", "Au", "Au", "Au"], "positions_angstrom": [[-4.715, -1.296, 5.501], [-4.715, -5.763, 5.501], [-1.996, -0.942, 5.5], [-1.996, -5.409, 5.5], [-3.49, -4.586, 6.234], [-3.49, -0.119, 6.234], [-0.77, -2.117, 6.234], [-0.77, -6.584, 6.234], [-2.409, -3.133, 6.985], [-2.409, -7.6, 6.985], [-5.129, -3.57, 6.985], [-5.129, -8.037, 6.985], [-0.999, -1.361, 7.987], [-0.999, -5.828, 7.987], [-3.719, -0.874, 7.987], [-3.719, -5.341, 7.987], [-5.311, -4.45, 8.744], [-5.311, -8.917, 8.744], [-2.591, -2.252, 8.743], [-2.591, -6.719, 8.743], [-4.193, -3.103, 9.532], [-4.193, -7.57, 9.532], [-1.473, -3.598, 9.532], [-1.473, -8.065, 9.532], [-2.754, -1.378, 10.522], [-2.751, -5.841, 10.526], [-0.031, -0.86, 10.526], [-0.034, -5.323, 10.522], [-1.647, -4.47, 11.316], [-1.646, -0.012, 11.304], [-4.367, -2.231, 11.316], [-4.365, -6.689, 11.304], [-0.527, -3.089, 12.067], [-0.55, -7.536, 12.054], [-3.247, -3.613, 12.066], [-3.27, -8.099, 12.054], [-4.547, -1.392, 13.084], [-4.542, -5.826, 13.057], [-1.822, -0.875, 13.057], [-1.827, -5.31, 13.083], [-3.476, -4.428, 13.856], [-3.445, -8.909, 13.822], [-0.757, -2.273, 13.856], [-0.726, -6.726, 13.821], [-2.315, -3.08, 14.544], [-2.255, -7.605, 14.491], [-5.035, -3.622, 14.546], [-4.975, -8.03, 14.491], [-5.152, -7.774, 16.717], [-5.39, -5.042, 16.279], [-5.378, -10.607, 16.464], [-7.872, -7.862, 16.717], [-8.095, -5.029, 16.463], [-8.112, -10.596, 16.282], [-6.564, -9.354, 18.691], [-6.555, -6.236, 18.65], [-6.704, -3.34, 18.464], [-3.835, -9.402, 18.65], [-3.844, -6.28, 18.69], [-3.985, -3.362, 18.459], [-5.193, -7.817, 20.731], [-5.193, -4.839, 20.731], [-5.193, -10.795, 20.731], [-7.913, -7.817, 20.731], [-7.913, -4.839, 20.731], [-7.913, -10.795, 20.731], [-6.553, -9.306, 22.781], [-6.553, -6.328, 22.781], [-6.553, -3.35, 22.781], [-3.834, -9.306, 22.781], [-3.834, -6.328, 22.781], [-3.834, -3.35, 22.781]]}, "run_times": ["search of a film's placings with PET-MAD (72 atoms): 39 s on 16 vCPUs (AMD EPYC).", "r²SCAN+rVV10 relaxation of a slab, 5 runs (24 to 72 atoms): 50 to 185 s each on 16 vCPUs (AMD EPYC)."]}